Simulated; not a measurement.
{"material": "amorphous Ge₂₃Se₇₇", "family": "infrared chalcogenide glasses", "design": {"base": "Se", "second": "Ge", "second_percent": 23, "third": null, "third_percent": 0, "fourth": null, "fourth_percent": 0}, "nominal_atomic_percent": {"Ge": 23.0, "Se": 77.0}, "method": "One cell of this glass, which learned potentials quenched from the melt and DFT then relaxed. One cell's values scatter about the glass's. The melts were cooled under a load, which was chosen to bring six trial glasses near their measured densities. So fast a quench leaves more disorder than a real glass has, and the composition may really crystallise or unmix. VASP then calculated the cells in r²SCAN+rVV10 at one k-point, without spin. A cell counts as relaxed if no force is over 0.15 eV/Å. A learned potential proposes how the ions follow a strain or a field, and directions in which it slides are pinned. That can leave one cell's modulus a fifth too high. The moduli are Voigt's averages, an upper bound. Neighbours are counted within 0.4 Å of the sum of their covalent radii but not across four-membered rings, and their means are over the atoms. The mean bond length averages each kind of bond's median. The formation energy is from the elements' crystals and molecules, whose runs had their own cutoff and k-meshes, with no correction. The electrons' responses are plain r²SCAN's. The spectrum is of independent electrons on a finer mesh, with the empty bands raised by HSE06's shift. Tauc's line is fitted where α is 100,000 to 400,000 per cm. The index is at 1550 nm, from that spectrum alone. The index leaves out the defects' absorption, below the Tauc gap or under 0.25 eV in r²SCAN. A nearly gapless cell's index can be a fifth from the others'.", "check_against_measurements": {"summary": "Against measurements on chalcogenide films and glasses, this method's mean error, and its root-mean-square error in a change, were: density 3% low and 4% (32 cases, and 1 with no value); Young's modulus 14% low and 20% (32 cases); index 7% high and 11% (18 cases); dielectric constant κ 4% high and 24% (8 cases, and 2 with no value); Tauc gap 22% low and 29% (27 cases). Over amorphous materials of all sorts, they were 1% high and 2% for 50 bond lengths, and 1% high and 13% for 53 coordination numbers. Between like materials the Tauc gap did no better than predicting no change. There were too few cases to judge dielectric constant κ. No formation energy or thermal conductivity was compared.", "properties": {"density": {"bar": "met", "least_change_taken_as_resolved": "10%"}, "Young's modulus": {"bar": "missed, with an error in a change of 20%, against a bar of 13% and 44% for predicting no change", "least_change_taken_as_resolved": "22%"}, "refractive index": {"bar": "missed, with an error in a change of 11%, against a bar of 3.5% and 22% for predicting no change", "least_change_taken_as_resolved": "13%"}, "mean bond length": {"bar": "missed, with an error in a change of 2.7% among films, against a bar of 2% and 22% for predicting no change", "least_change_taken_as_resolved": "4%"}, "mean coordination number": {"bar": "missed, with an error in a change of 13% (15% among films), against a bar of 10% and 69% for predicting no change", "least_change_taken_as_resolved": "17%"}}, "failed": {"Tauc gap, between like materials": "an error in a change of 29%, against a bar of 9% and 24% for predicting no change"}}, "atoms_in_the_cell": {"Ge": 23, "Se": 77}, "density_g_per_cm3": 4.09, "youngs_modulus_gpa": 10.873, "mean_coordination": 2.46, "mean_bond_length_angstrom": 2.373, "formation_energy_ev_per_atom": -0.127, "bulk_modulus_gpa": 10.845, "shear_modulus_gpa": 4.078, "failures": [], "structure_from_the_learned_potential": {"cubic_cell_side_angstrom": 14.706, "positions_angstrom": {"Ge": [[13.738, 13.661, 5.905], [7.061, 14.225, 4.552], [6.702, 1.584, 1.789], [0.727, 2.163, 13.778], [3.768, 9.208, 9.1], [4.868, 1.703, 8.528], [12.966, 7.686, 5.738], [0.873, 7.068, 4.289], [10.542, 5.345, 3.835], [9.623, 10.51, 13.34], [11.628, 14.504, 8.509], [5.994, 12.731, 1.558], [13.097, 13.79, 14.522], [11.391, 12.34, 11.601], [4.132, 6.787, 3.073], [6.396, 8.006, 8.19], [3.565, 10.816, 14.635], [2.232, 10.775, 11.896], [10.678, 3.087, 9.399], [0.316, 8.163, 10.278], [3.35, 2.643, 11.522], [7.361, 4.517, 8.535], [11.515, 11.816, 1.525]], "Se": [[3.098, 13.48, 8.095], [1.476, 1.196, 11.752], [2.35, 12.518, 13.482], [2.641, 3.108, 0.184], [6.067, 7.975, 2.382], [5.344, 7.906, 10.323], [3.798, 12.865, 2.564], [12.636, 8.934, 7.771], [9.694, 0.917, 9.19], [11.472, 14.228, 6.184], [9.773, 10.287, 1.011], [3.045, 7.714, 4.964], [8.414, 4.081, 14.701], [8.631, 8.76, 8.208], [11.695, 10.095, 12.28], [8.035, 8.836, 12.733], [13.713, 3.823, 13.313], [9.5, 7.088, 13.21], [6.942, 4.845, 10.847], [4.714, 4.489, 3.564], [4.99, 9.582, 7.113], [6.188, 5.938, 7.078], [2.674, 7.113, 1.224], [10.706, 7.356, 5.083], [8.177, 2.951, 11.457], [11.574, 5.17, 1.664], [6.467, 13.439, 6.722], [5.938, 11.016, 14.637], [1.554, 2.658, 3.395], [3.119, 8.977, 13.184], [0.382, 0.854, 6.209], [14.178, 8.977, 4.167], [13.442, 3.899, 2.378], [14.557, 11.969, 7.379], [13.609, 0.968, 9.173], [10.436, 3.63, 11.691], [2.933, 3.85, 4.912], [1.805, 8.084, 8.412], [11.351, 3.532, 5.199], [12.886, 3.09, 8.473], [3.457, 3.446, 9.313], [0.966, 5.836, 2.232], [9.69, 4.775, 8.033], [13.885, 12.915, 3.662], [3.817, 0.632, 6.707], [6.541, 14.568, 0.178], [5.304, 0.886, 3.597], [5.354, 1.473, 12.024], [8.847, 6.306, 0.662], [3.246, 4.442, 13.048], [1.594, 0.466, 4.203], [12.979, 14.024, 12.181], [6.177, 3.529, 0.449], [7.468, 7.416, 4.145], [14.39, 5.803, 5.91], [9.19, 12.676, 12.45], [3.701, 11.335, 10.147], [8.152, 5.173, 3.667], [2.999, 10.653, 2.211], [0.054, 10.405, 11.052], [11.922, 11.556, 3.841], [13.64, 11.582, 0.468], [8.77, 1.145, 4.822], [12.95, 7.317, 9.437], [8.138, 10.908, 9.044], [12.294, 2.195, 3.514], [0.921, 6.741, 12.08], [5.188, 0.007, 10.195], [11.657, 12.26, 9.242], [11.047, 14.069, 0.96], [0.028, 0.589, 0.699], [7.711, 12.404, 3.166], [2.049, 12.069, 6.553], [14.489, 4.76, 11.331], [8.927, 1.996, 2.618], [6.89, 2.413, 7.565], [8.604, 12.436, 7.352]]}}, "structure_relaxed_by_dft": {"cubic_cell_side_angstrom": 14.654, "positions_angstrom": {"Ge": [[13.702, 13.59, 5.886], [6.971, 14.17, 4.578], [6.668, 1.541, 1.811], [0.821, 2.153, 13.789], [3.7, 9.246, 8.964], [4.861, 1.731, 8.533], [12.898, 7.63, 5.696], [0.854, 7.036, 4.236], [10.421, 5.32, 3.8], [9.509, 10.496, 13.298], [11.647, 14.458, 8.536], [5.918, 12.618, 1.636], [13.09, 13.745, 14.493], [11.356, 12.289, 11.587], [4.154, 6.792, 3.072], [6.34, 7.981, 8.103], [3.551, 10.688, 14.582], [2.174, 10.642, 11.859], [10.68, 3.116, 9.328], [0.351, 8.014, 10.109], [3.458, 2.67, 11.565], [7.33, 4.533, 8.499], [11.443, 11.765, 1.523]], "Se": [[3.053, 13.491, 8.09], [1.595, 1.194, 11.769], [2.323, 12.4, 13.446], [2.729, 3.072, 0.29], [6.038, 8.113, 2.462], [5.218, 7.878, 10.21], [3.68, 12.744, 2.541], [12.517, 8.865, 7.736], [9.695, 0.942, 9.19], [11.436, 14.147, 6.213], [9.683, 10.24, 1.026], [3.017, 7.678, 4.943], [8.48, 4.064, 0.157], [8.579, 8.729, 8.145], [11.591, 10.029, 12.281], [7.911, 8.861, 12.577], [13.823, 3.873, 13.33], [9.306, 7.066, 13.077], [6.955, 4.947, 10.808], [4.788, 4.509, 3.552], [4.994, 9.611, 7.021], [6.122, 5.89, 7.012], [2.71, 7.095, 1.209], [10.628, 7.311, 5.083], [8.237, 3.083, 11.453], [11.446, 5.128, 1.635], [6.386, 13.53, 6.794], [5.927, 10.925, 14.632], [1.493, 2.739, 3.398], [3.163, 8.864, 13.102], [0.451, 0.81, 6.214], [14.091, 8.929, 4.099], [13.358, 3.926, 2.382], [14.574, 11.874, 7.318], [13.607, 1.017, 9.19], [10.506, 3.746, 11.615], [2.975, 3.879, 4.882], [1.722, 8.223, 8.178], [11.239, 3.548, 5.206], [12.843, 3.047, 8.291], [3.536, 3.524, 9.359], [0.944, 5.836, 2.156], [9.66, 4.818, 7.992], [13.848, 12.87, 3.629], [3.743, 0.711, 6.71], [6.496, 14.434, 0.242], [5.223, 0.868, 3.609], [5.451, 1.451, 11.997], [8.627, 6.354, 0.611], [3.303, 4.452, 13.12], [1.587, 0.525, 4.151], [12.989, 13.946, 12.144], [6.224, 3.363, 0.27], [7.433, 7.483, 4.206], [14.351, 5.77, 5.895], [9.146, 12.682, 12.401], [3.612, 11.315, 10.116], [8.01, 5.225, 3.7], [2.972, 10.489, 2.206], [14.65, 10.176, 11.095], [11.847, 11.553, 3.853], [13.57, 11.508, 0.47], [8.748, 1.057, 4.8], [12.887, 7.205, 9.345], [8.112, 10.881, 8.996], [12.29, 2.226, 3.567], [1.281, 6.4, 11.608], [5.109, 14.653, 10.169], [11.657, 12.204, 9.244], [11.011, 14.029, 0.941], [0.089, 0.568, 0.751], [7.592, 12.266, 3.286], [2.104, 12.032, 6.494], [14.432, 4.578, 11.192], [8.865, 2.041, 2.642], [6.917, 2.393, 7.605], [8.513, 12.463, 7.338]]}}, "run_times": ["melt and quench on a learned NEP in LAMMPS, and an anneal on PET-MAD-S 1.6, 6 runs (100 atoms): 791 to 1,201 s each on 4 vCPUs (AMD EPYC).", "r²SCAN+rVV10 relaxation in VASP, 6 runs (100 atoms): 435 to 1,938 s each on 16 vCPUs (AMD EPYC, Intel Xeon).", "r²SCAN response to a field in VASP, 4 runs (100 atoms): 1,221 to 2,270 s each on 16 vCPUs (AMD EPYC, Intel Xeon).", "r²SCAN+rVV10 force constants in VASP, 4 runs (100 atoms): 515 to 1,366 s each on 16 vCPUs (AMD EPYC, Intel Xeon).", "r²SCAN+rVV10 elastic constants in VASP, 6 runs (100 atoms): 712 to 1,521 s each on 16 vCPUs (AMD EPYC).", "HSE06 levels in VASP, 4 runs (100 atoms): 158 to 204 s each on 16 vCPUs (AMD EPYC, Intel Xeon).", "r²SCAN optical spectrum in VASP, 4 runs (100 atoms): 534 to 703 s each on 16 vCPUs (AMD EPYC)."]}